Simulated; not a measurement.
{"formula": "Pb4ZrTi3O12", "space_group": "I4mm", "property": "barrier to an ion's migration", "of": {"ion": "Pb", "charge": 2, "mechanism": "vacancy", "path": "the easiest"}, "method": {"name": "HSE06 in a supercell, on paths from nudged elastic bands in the learned potential PET-MAD", "program": "The DFT code, with UPET 0.3.1 and ASE 3.30 for the paths"}, "notes": ["The barrier is the least energy, above the lowest form of one isolated vacancy, at which the hops that were found join into an endless path. The energy to make the vacancy, its binding to other defects, and zero-point motion are left out.", "The potential's own values and the size corrections come from structures that the learned potential PET-MAD relaxed and DFT didn't. The potential was trained on r²SCAN, and has no notion of charge.", "Each energy has its own size correction, for the strain between the defect and its periodic copies, which the potential finds in a cell of 320 atoms. By a sum over point charges, the charge's interaction with its copies makes the barrier too high by about 0.8 eV divided by the static permittivity, which wasn't calculated.", "HSE06 samples the supercell's whole zone with one special k-point.", "Fixed settings of the search for hops, unless a run says otherwise: BFGS relaxes the defect's forms to 0.015 eV/Å or for 150 steps, whichever comes first. A band starts with 5 to 9 images between its ends, and has springs of 1 eV/Å² and the improved tangent. FIRE moves it to 0.3 eV/Å or for 25 steps, and then, with its top image climbing and looser limits for the others, to 0.04 eV/Å or for 80 steps. A band that passes a resting place is split there. A top image that hasn't settled is then moved on its own, by BFGS. A hop is given up if its ends relax to other places, if over 0.12 eV/Å is left on its top image, or if an atom jumps over 2.2 Å between images. In a larger cell BFGS relaxes each form and saddle to 0.01 eV/Å or for 110 steps, with a saddle kept from moving along its band. Any band still running 120 minutes into the search is stopped, and so is any relaxation at 180 minutes.", "Fixed settings of DFT's correction of a hop: it takes up to 10 quasi-Newton steps, which start from the potential's force constants and move no atom over 0.2 Å. They end once the next is predicted to change the energy by under 0.02 eV, or 0.06 after the last that is allowed, and that change is added. A saddle whose first forces reach 0.15 eV/Å (rms) is also tested by a step off it, if any step is left. HSE06 takes its own such steps after the semilocal functional's, from that one's geometry and force constants wherever it has settled the cell.", "The values leave out spin–orbit coupling.", "The remaining notes are on the crystal's structure and ground state.", "The gap in r²SCAN is typically 20 to 30% too narrow, by our tests."], "caution": "Some of these results are doubtful; see the notes after them.", "values": {"barrier_eV": 2.71, "path_crosses_the_crystal": "in the ab plane", "hops_calculated_in_DFT": [{"between": "two Pb sites", "length_Å": 4.08, "direction": "along a", "saddle_above_the_lowest_form_eV": 2.71}], "neighbours_of_the_moving_ion": {"at_the_limiting_saddle": "4 O at 2.24 to 2.42 Å and 3 Ti at 3.10 to 3.19 Å", "nearest_other_atom_there": "Zr at 3.21 Å", "nearest_O_there_had_they_not_moved": "1.85 to 2.35 Å", "nearest_O_when_it_is_on_its_lattice_site": "7 at 2.46 to 2.86 Å"}, "size_correction_in_the_barrier_eV": -0.07, "by_the_learned_potential_alone": {"barrier_eV": 2.8, "energies_along_the_limiting_hop_without_size_correction_eV": [0.0, 0.29, 0.95, 2.12, 2.87, 2.1, 0.94, 0.29, 0.0], "limiting_hop_bows_by_Å": 0.4}}, "structure": {"cell": {"a": 7.869, "c": 8.669}, "sites": [["Pb", "8c", 0.241, 0.241, 0], ["Zr", "2a", 0, 0, 0.2853], ["Ti", "2a", 0, 0, 0.7703], ["Ti", "4b", 0, 0.5, 0.2744], ["O", "2a", 0, 0, 0.0594], ["O", "2a", 0, 0, 0.5675], ["O", "4b", 0, 0.5, 0.0734], ["O", "8d", 0.2482, 0, 0.8185], ["O", "8d", 0.2601, 0, 0.3261]], "relaxed_in": "r²SCAN", "starting_structure": "an ordered model of a disordered alloy, made by putting other elements into a structure from the Materials Project or the Crystallography Open Database and relaxing it with the learned potential PET-OMat"}, "ground_state": {"method": "r²SCAN", "program": "dft", "energy_above_hull_meV_per_atom": 17, "magnetic_order": "none"}, "notes_on_the_results": {"notes": ["The supercell has 80 atoms and repeats every 11.1 Å, with the crystal's lattice held. The vacancy is made by removing Pb²⁺, against a uniform background charge, so no polaron goes with it. The lattice is r²SCAN's, and HSE06's own could give another barrier. The potential has no notion of charge, so its own energies may be those of another charge.", "The path also needs 1 other kind of hop, with a lower saddle, which this calculation left to the potential.", "For comparison, r²SCAN by the DFT code puts the limiting saddle 2.73 eV above the same form of the vacancy, with the same correction for the cell's size, where HSE06 has 2.71.", "On the vacancy as r²SCAN had relaxed it, HSE06 found forces of 0.22 eV/Å (rms), and took 1 step, which moved atoms by up to 0.03 Å. On the saddle as r²SCAN had relaxed it, HSE06 found forces of 0.21 eV/Å (rms), and took 1 step, which moved atoms by up to 0.04 Å.", "HSE06's barrier was sought only for the easiest path. In the semilocal functional, the easiest path takes 2.73 eV, and joining hops into one network in all three directions takes 4.03 eV, by a calculation that rests partly on structures which only the potential relaxed.", "In the supercell the potential has 2.87 eV for the saddle that limits its own easiest path, and on the same structures, with no atom moved, a second potential, PET-OMat, has 2.68 eV.", "The search follows a limited number of forms and hops, and can miss a lower path. Of 8 candidate hops, 3 were followed to a saddle."]}, "run_times": {"this_property": ["HSE06 single point, 6 runs: from 23 s (20 atoms, 3×3×3 k-mesh) to 67 s (79 atoms, 1 k-point, charged cell) on 16 vCPUs (AMD EPYC), summing to 5.4 min.", "The learned potential PET-MAD, relaxations and nudged elastic bands for a vacancy's hops (79 atoms, at least 3 paths, minima and saddles relaxed again with 319 atoms): 7.7 min on 16 vCPUs (AMD EPYC).", "The learned potential PET-MAD, finite-difference Hessian to precondition DFT's steps, 2 runs (79 atoms): 2.7 min each on 4 vCPUs (AMD EPYC).", "r²SCAN single point, 4 runs (79 atoms, 1 k-point, charged cell): 31 to 34 s each on 4 vCPUs (AMD EPYC), summing to 2.1 min.", "Together these used 4.0 vCPU-hours."]}}